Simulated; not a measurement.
{"formula": "Ba2PtZn3", "space_group": "Fmmm", "property": "surface energy and work function", "of": {"face": "(0 1 0)", "terminations": ["BaZn2, with BaPtZn at 2.29 Å beneath it as cut", "BaPtZn, with BaZn2 at 2.29 Å beneath it as cut"]}, "method": {"name": "r²SCAN on a slab", "program": "dft", "known_error": "In our r²SCAN tests, work functions were 0.2 eV too low on average and up to 0.7 (37 faces of 16 crystals), and five elements' mean surface energies within 21% of measurement; compounds' are untested."}, "notes": ["The surface stress is rough: in our test on one face of a metal, it went from 0.8 to 1.9 N/m with the mesh and the thickness.", "The cut breaks 17.0 Ba–Zn (3.44 to 3.55 Å), 5.7 Ba–Pt (3.50 Å), 2.8 Pt–Zn (2.57 Å) and 2.8 Zn–Zn (2.67 Å) bonds per nm², for the two new faces together.", "The slab's two sides differ, so its energy and stress are their means, and any pair of numbers is in the order of the terminations.", "The slab is bare and stoichiometric. A learned potential (PET-OMat) chose its cut and starting positions, from which r²SCAN relaxed it, with its middle held. A reconstruction may have been missed, and no other thickness was tried.", "The values leave out spin–orbit coupling."], "values": {"mean_surface_energy_J_per_m2": 0.69, "work_function_eV": [2.93, 2.76], "mean_tensile_surface_stress_averaged_over_directions_N_per_m": 0.2, "outer_atoms_move_out_from_slab_middle_A": [{"Zn": -0.15, "Ba": -0.07}, {"Pt": -0.3, "Zn": 0.04, "Ba": 0.13}]}, "structure": {"cell": {"a": 9.132, "b": 9.164, "c": 15.494}, "sites": [["Ba", "8f", 0.25, 0.25, 0.25], ["Ba", "8g", 0.2433, 0, 0], ["Pt", "8i", 0, 0, 0.1641], ["Zn", "8i", 0, 0, 0.3292], ["Zn", "16m", 0, 0.2469, 0.0854]], "relaxed_in": "r²SCAN", "starting_structure": "a calculated one from the Alexandria database", "slab": {"atoms": 36, "thickness_A": 13.7, "surface_cell": {"a": 8.99, "b": 8.99, "gamma": 119.0}}}, "ground_state": {"method": "r²SCAN", "program": "dft", "energy_above_hull_meV_per_atom": 46, "magnetic_order": "none"}, "notes_on_the_results": {"notes": ["Another cut of this face gives 0.73 J/m²."]}, "run_times": {"this_property": ["The learned potential PET-OMat, first guess at the structure, which DFT may not use (12 atoms): 7 s on 4 vCPUs (AMD EPYC).", "The learned potential PET-OMat, screening and relaxations of candidate slabs, 3 runs (at most 112 atoms): from 35 s (1 face) to 5.8 min (13 faces) on 16 vCPUs, summing to 7.4 min.", "r²SCAN relaxation in a fixed cell, 5 runs (cell with vacuum): from 29 s (36 atoms, 25 k-points, 4 steps) to 1.8 min (48 atoms, 16 k-points, 5 steps) on 16 vCPUs, summing to 5.7 min.", "r²SCAN single point, 9 runs: from 25 s (12 atoms, 693 k-points) to 1.9 min (48 atoms, 36 k-points, cell with vacuum) on 16 vCPUs, summing to 9.8 min.", "Together these used 6.1 vCPU-hours.", "These runs were for 5 cuts of its faces together."]}}